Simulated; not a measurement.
{"formula": "Ca4Si2O7F2", "space_group": "P2_1/c", "property": "point defect", "of": {"defect": "Dy on Ca's site", "site": ["Ca", "4e", 0.0296, 0.0847, 0.3159]}, "method": {"name": "r²SCAN supercell at one k-point, searched from several starting structures in PBEsol, corrected for its size, and set against HSE06's band edges, with the 4f electrons of Dy held in the core, as many as Dy³⁺ has", "program": "VASP 6.6.1, with our DFT code for the band edges and the permittivity, and pydefect 0.10.1 for the correction", "known_error": "This sort of defect wasn't checked systematically, but donors' levels deeper than 0.1 eV were 0.4 eV from measured ones on average, and anion vacancies' 0.6 eV; any level at which the 4f shell of Dy gains or loses an electron is missing, and so is any charge that needs one; formation energies were 0.5 eV off for Schottky and Frenkel pairs, nearly all in halides, and a like calculation of neutral oxygen vacancies was 0.8 eV off."}, "notes": ["The remaining notes are on the crystal's structure and ground state.", "The gap in r²SCAN is typically 20 to 30% too narrow, by our tests."], "caution": "Some of these results are doubtful; see the notes after them.", "structure": {"cell": {"a": 7.524, "b": 10.527, "c": 10.88, "beta": 109.5}, "sites": [["Ca", "4e", 0.0296, 0.0847, 0.3159], ["Ca", "4e", 0.1639, 0.6326, 0.586], ["Ca", "4e", 0.3298, 0.1351, 0.9239], ["Ca", "4e", 0.4703, 0.5964, 0.2007], ["Si", "4e", 0.227, 0.194, 0.6326], ["Si", "4e", 0.3477, 0.6918, 0.8778], ["O", "4e", 0.0887, 0.2358, 0.4904], ["O", "4e", 0.2184, 0.0467, 0.67], ["O", "4e", 0.2291, 0.2187, 0.2559], ["O", "4e", 0.2209, 0.7195, 0.2599], ["O", "4e", 0.3024, 0.5447, 0.8374], ["O", "4e", 0.3612, 0.7324, 0.0242], ["O", "4e", 0.4363, 0.2292, 0.6209], ["F", "4e", 0.0748, -0.0005, 0.8968], ["F", "4e", 0.4274, 0.505, 0.6003]], "relaxed_in": "r²SCAN", "starting_structure": "a measured one from the Crystallography Open Database"}, "values": {"host_band_gap_eV": 6.45, "stable_charges": [1, 0, -1], "transition_levels": [{"charges": "+1/0", "above_valence_band_eV": 5.59, "below_conduction_band_eV": 0.86, "kind": "electron localised at the defect"}, {"charges": "0/-1", "above_valence_band_eV": 5.75, "below_conduction_band_eV": 0.7}], "formation_energy_with_fermi_level_at_valence_band_top_eV": {"+1": -4.29, "0": 1.3, "-1": 7.05}, "formation_energy_with_fermi_level_in_mid_gap_eV": -1.07, "growth_for_these_energies": {"favours_the_defect": "most", "chemical_potentials_from_elements_at_0_K_eV": {"Dy": -2.35, "Ca": -1.74}, "in_equilibrium_with": ["elemental Si", "solid CaF₂ from the Materials Project", "solid Dy₂O₃ from the Materials Project", "solid Dy₂SiO₅ from the Materials Project"]}, "unpaired_electrons_outside_4f_shells": {"+1": 0, "0": 1, "-1": 0}, "capture_of_a_carrier": {"charge_before": 0, "captures": "hole", "zero_phonon_line_eV": 5.6, "relaxation_energy_eV": 1.19, "mean_phonon_energy_meV": 61, "huang_rhys_factor": 19.6, "classical_barrier_to_nonradiative_capture_eV": 4.09, "emission_peak_if_radiative_eV": 4.41, "emission_width_at_300_K_eV": 0.7}}, "ground_state": {"method": "r²SCAN", "program": "our DFT code", "energy_above_hull_meV_per_atom": 0, "magnetic_order": "none"}, "notes_on_the_results": {"notes": ["Charges from +1 to −1 were calculated, in a supercell of 120 atoms whose images lie 11.0 Å apart. There, at one mean-value k-point, away from Γ, VASP relaxed 14 defect structures with PBEsol, and then, with r²SCAN, the best at each charge that the defect held. A relaxation stops, often at its first step in the second functional, once it is predicted to gain under 4 meV more in the first or 8 meV in the second, and that gain is counted. One that runs out of steps may have up to 50 meV left. The size correction (after Kumagai and Oba) uses a static permittivity of 7.8 to 9.0 by axis. Of three sites it is on the one that is lowest at a charge of +1, by 0.18 and 0.42 eV in PBEsol. Its other charges were started only there, and on another site its levels may differ. Of the four sites that Ca has, only three were calculated.", "Aligned by the mean electrostatic potential, HSE06's valence-band top lies 0.79 eV below r²SCAN's, and its conduction-band bottom 0.30 eV above r²SCAN's, whose gap is 5.36 eV with the supercell's settings. Unless it is said below, a deep level stays put while those edges move, so its depth changes by that edge's shift.", "At the level (+1/0) the electron is localised on a single Dy (one with 1 F and 5 O neighbours). Its energy is taken from the orbital that it fills, in the distorted cell with that orbital empty, since r²SCAN would spread it out, and moves with the conduction-band bottom from r²SCAN to HSE06.", "At a charge of +1, it has 5 O at 2.19 to 2.31 Å and 1 F at 2.30 Å, where Ca had 5 O at 2.28 to 2.41 Å and 1 F at 2.36 Å. At a charge of −1, it has 5 O at 2.18 to 2.28 Å and 1 F at 2.31 Å, where Ca had 5 O at 2.28 to 2.41 Å and 1 F at 2.36 Å, and 2 Si atoms have moved 0.9 Å off their sites. At a charge of 0 the defect has the localised electron. 64% of its orbital is on one Dy. The Dy's 5 bonds to O, of 2.19 to 2.31 Å, lengthen by between 0.05 and 0.10 Å, and its bond to F, of 2.30 Å, lengthens by 0.05 Å. Farther out, one O at 3.59 Å moves most, by 0.36 Å.", "At a charge of 0 the defect can capture a hole from the valence-band top, which frees 5.60 eV. The atoms then move, by 3.1 amu^½ Å in mass-weighted distance, and give 1.19 eV to phonons, so the emission peaks at 4.41 eV. Of that relaxation, 0.42 eV is the correction for the cell's size, mostly for the ions' polarisation beyond it. The motion and its forces are only those within the cell. By the forces that set off that motion, the phonons' mean energy is 61 meV, and so the Huang–Rhys factor is 20. That makes the band 0.63 eV wide at half its height in the cold, and 0.70 eV at 300 K. The two states' parabolas cross 4.1 eV up, which is the classical barrier to capture without light. Any error in HSE06's gap passes into these energies. Stiff modes rule the phonons' mean energy, so the Huang–Rhys factor is a lower bound. This isn't the light of a transition within Dy's own d or f shells, which wasn't calculated. The hole is taken from its band's edge, though by this method it first traps itself in this crystal, by 1.17 eV, which would lower the zero-phonon line by as much. In our tests in GaN, this method's emission peaks were 0.15 to 0.9 eV too low.", "The 4f electrons of Dy are held in the core, so any band edge, level or trapping that they would bring is left out. At a charge of −1 the extra electrons spread widely from each of the search's usual starting structures that settled in PBEsol, whose conduction band lies too low. So four distorted starting structures were relaxed again at a k-point where that band lies 0.52 eV higher. The lowest structure that kept those electrons localised was relaxed in r²SCAN at the usual k-point, and kept them there too.", "Whether the perfect crystal traps an electron as deeply isn't known.", "F₂ and O₂ are taken as no richer than at 1000 K and 1 bar, and all else is at 0 K. With the Fermi level less than 4.29 eV above the valence-band top its energy is below zero, so it would form until it had pushed the Fermi level back.", "The charge 0 is stable by only 0.08 eV, which is within this method's error, so it may not be stable at all. Only the nearest neighbours are listed, so longer bonds may be left out. HSE06 often makes so wide a gap too narrow, by a few tenths of an eV or, in the widest, by over 2 eV, so levels may lie further from one edge or both than is given, and one just inside the true gap may be missed. The edges' error also passes into the formation energies of charged states, and of those with a shallow or localised carrier."]}, "run_times": {"this_property": ["Our DFT code, r²SCAN single point (60 atoms, 20 k-points): 13 s on 16 vCPUs (AMD EPYC).", "Our DFT code, HSE06 single point with band energies (60 atoms, 6 k-points, bands at 1 k-point): 3.2 min on 32 vCPUs (AMD EPYC).", "Our DFT code, r²SCAN single point with band energies (60 atoms, 24 k-points, bands at 4 k-points): 23 s on 16 vCPUs (AMD EPYC).", "Our DFT code, r²SCAN DFPT Γ-point phonons, permittivity and Born charges with their ground state (60 atoms, 20 k-points, further k-points of its own for the field's response): 6.3 min on 16 vCPUs (AMD EPYC).", "pydefect, finite-size charge corrections, 21 runs: 2 to 4 s each on 4 vCPUs, summing to 56 s.", "Its runs, timed or not, include those on the perfect crystal, and any on an element, but not those behind its hull of competing phases."]}}